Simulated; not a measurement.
{"formula": "SrGeO3", "space_group": "C2/c", "property": "Seebeck coefficient against doping and temperature", "of": {"carriers": "holes"}, "method": {"name": "Boltzmann equation at a constant relaxation time, on r²SCAN's bands with spin–orbit coupling", "program": "The DFT code and BoltzTraP2 26.3.1", "known_error": "In our only tests with gaps over 1 eV in r²SCAN, on three oxides and TiCoSb, whose gaps reach 2.2 eV, it fell short of all 14 measured coefficients, typically by a third."}, "notes": ["BoltzTraP2 interpolated the bands from 230 k-points that symmetry leaves distinct, and misses further points near the edges by about 1 meV.", "Each mass is that of one parabolic band with as many holes and the same conductivity or Seebeck coefficient.", "The values without an axis are for grains of all orientations side by side. In so low a symmetry the axes are the conductivity's principal ones, which are found anew at each doping and temperature.", "While one sign of carrier conducts, the coefficient depends on how the relaxation time changes with energy, and not on its length. The second set of values has scattering in proportion to the density of states, which in doped crystals missed measurements by more, nearly always falling short, and sometimes had the wrong sign.", "Doping only moves the Fermi level in the static crystal's bands, which is crude at 10²¹ per cm³. Phonon drag and polarons are left out, and whether the crystal can be so doped or so heated isn't calculated.", "The remaining notes are on the crystal's structure and ground state.", "A crystal with this formula and space group has been made, but this one began from another, predicted structure, and needn't have the same arrangement of atoms.", "The gap in r²SCAN is typically 20 to 30% too narrow, by our tests."], "caution": "Some of these results are doubtful; see the notes after them.", "structure": {"cell": {"a": 10.736, "b": 10.325, "c": 5.53, "beta": 100.53}, "sites": [["Sr", "4e", 0, 0.1006, 0.25], ["Sr", "4e", 0, 0.6793, 0.25], ["Ge", "8f", 0.2153, 0.4084, 0.2611], ["O", "8f", 0.122, 0.1009, 0.6764], ["O", "8f", 0.1314, 0.2732, 0.1574], ["O", "8f", 0.1552, 0.4699, 0.5265]], "relaxed_in": "r²SCAN", "starting_structure": "a calculated one from the Alexandria database"}, "values": {"net_doping_per_cm3": [1e+18, 1e+19, 1e+20, 1e+21], "seebeck_coefficient_microvolt_per_K": {"300 K": [702, 505, 311, 139], "600 K": [777, 578, 380, 184], "900 K": [809, 611, 412, 214]}, "seebeck_coefficient_with_scattering_by_density_of_states_microvolt_per_K": {"300 K": [608, 410, 219, 73], "600 K": [725, 526, 330, 149], "900 K": [777, 578, 381, 188]}, "seebeck_coefficient_by_axis_microvolt_per_K": {"best conducting": {"300 K": [720, 522, 328, 150], "600 K": [781, 583, 385, 185], "900 K": [804, 606, 407, 206]}, "second": {"300 K": [646, 448, 253, 75], "600 K": [737, 539, 342, 154], "900 K": [806, 608, 410, 223]}, "third": {"300 K": [676, 478, 286, 127], "600 K": [792, 594, 397, 213], "900 K": [862, 664, 467, 277]}}, "conductivity_over_relaxation_time_1e18_per_ohm_m_s": {"300 K": [0.007, 0.07, 0.68, 5.7], "600 K": [0.0046, 0.046, 0.46, 4.1], "900 K": [0.0035, 0.035, 0.34, 3.2]}, "conductivity_over_relaxation_time_by_axis_1e18_per_ohm_m_s": {"best conducting": {"300 K": [0.015, 0.15, 1.5, 14], "600 K": [0.011, 0.11, 1.1, 10], "900 K": [0.0084, 0.084, 0.83, 7.7]}, "second": {"300 K": [0.0041, 0.04, 0.38, 2.2], "600 K": [0.0018, 0.017, 0.17, 1.3], "900 K": [0.0012, 0.012, 0.12, 1.0]}, "third": {"300 K": [0.0016, 0.016, 0.15, 1.1], "600 K": [0.00096, 0.0096, 0.094, 0.84], "900 K": [0.00084, 0.0084, 0.084, 0.81]}}, "fermi_level_below_the_valence_band_top_eV": {"300 K": [-0.14, -0.08, -0.02, 0.05], "600 K": [-0.36, -0.24, -0.12, 0.01], "900 K": [-0.59, -0.41, -0.23, -0.04]}, "conductivity_mass_in_electron_masses": {"300 K": [4.0, 4.0, 4.1, 4.9], "600 K": [6.1, 6.1, 6.2, 6.9], "900 K": [8.1, 8.1, 8.2, 8.9]}, "seebeck_mass_in_electron_masses": {"300 K": [5.1, 5.1, 5.2, 5.5], "600 K": [4.5, 4.5, 4.5, 4.2], "900 K": [3.8, 3.8, 3.8, 3.6]}, "highest_power_factor_over_relaxation_time_1e10_W_per_m_K2_s": {"300 K": 11, "600 K": 14, "900 K": 14}, "doping_at_that_power_factor_per_cm3": {"300 K": 7e+20, "600 K": 9e+20, "900 K": 1e+21}, "seebeck_coefficient_at_that_power_factor_microvolt_per_K": {"300 K": 161, "600 K": 190, "900 K": 214}, "gap_of_these_bands_eV": 3.76}, "ground_state": {"method": "r²SCAN", "program": "dft", "energy_above_hull_meV_per_atom": 49, "magnetic_order": "none"}, "notes_on_the_results": {"notes": ["The bands have a gap of 3.76 eV, against a gap of 3.76 eV without spin–orbit coupling.", "Within 0.3 eV of their top, the valence bands have maxima at the zone-boundary point k = (1, 0, 0) (one valley), at Γ (one valley, 0.08 eV lower) and at the zone-boundary point k = (1, 0, 0) (one valley, 0.25 eV lower). Here k is in the reciprocal axes of the conventional cell. Valleys with a barrier of under 15 meV between them count as one.", "The highest power factor is sought among the dopings of 10¹⁷ to 10²¹ per cm³ that give the coefficient the carriers' own sign, and leave the Fermi level within 0.5 eV of the gap. At 900 K it is still rising at one of those limits.", "The remaining notes are on the crystal's structure and ground state.", "The crystal lies 49 meV per atom above another structure of this formula, a measured one (COD 1530475) in space group P-1."]}, "run_times": {"this_property": ["r²SCAN+SOC single point with band energies, 3 runs (20 atoms, 30 k-points): from 36 s (bands at 46 k-points) to 2.5 min (bands at 182 k-points) on 16 vCPUs (Intel Xeon), summing to 3.9 min.", "BoltzTraP2, band interpolation and Boltzmann transport (20 atoms, 15 bands, 230 irreducible k-points): 7 s on 4 vCPUs (AMD EPYC).", "BoltzTraP2, band interpolation and search for valleys (20 atoms, 15 bands, 230 irreducible k-points): 3 s on 4 vCPUs (AMD EPYC).", "Together these used 64 vCPU-minutes."]}}